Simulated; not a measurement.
{"formula": "Ti6PdAs2", "space_group": "P-62m", "property": "plasma frequency and Fermi velocity", "method": {"name": "r²SCAN", "program": "The DFT code and BoltzTraP2 26.3.1", "known_error": "In our tests on 28 metals, its plasma frequencies missed the measured ones by 13% in the median and were mostly too high, most of all in the magnets Fe and FeSn, at 1.7 and 2.6 times the measured."}, "notes": ["BoltzTraP2 interpolated the bands from 140 irreducible k-points. The sums over the Fermi surface are at 300 K, without spin–orbit coupling. The plasma frequency is Drude's, unscreened. All electrons are taken to have one mean free path λ, which isn't calculated. Correlations that make electrons heavier are left out."], "values": {"plasma_frequency_eV": 3.11, "rms_fermi_velocity_1e5_m_per_s": 2.68, "resistivity_times_mean_free_path_1e-16_ohm_m2": 14.3, "lowest_plasma_frequency_eV": 2.1, "highest_plasma_frequency_eV": 4.49, "resistivity_times_mean_free_path_along_best_axis_1e-16_ohm_m2": 7.0, "resistivity_times_mean_free_path_along_worst_axis_1e-16_ohm_m2": 29.8}, "structure": {"cell": {"a": 7.037, "c": 3.402}, "sites": [["Ti", "3f", 0.4141, 0, 0], ["Ti", "3g", 0.7368, 0, 0.5], ["Pd", "1a", 0, 0, 0], ["As", "2d", "1/3", "2/3", 0.5]], "relaxed_in": "r²SCAN", "starting_structure": "a calculated one from the Open Quantum Materials Database"}, "ground_state": {"method": "r²SCAN", "program": "dft", "energy_above_hull_meV_per_atom": 60, "magnetic_order": "none"}, "notes_on_the_results": {"notes": ["The plasma frequency is 2.10 eV in the ab plane and 4.49 along c, with a root mean square of 3.11. On their own k-mesh, these sums have 0.83 states per eV and atom at the Fermi level.", "The resistivity times λ is 29.8 × 10⁻¹⁶ Ω m² in the ab plane and 7.00 along c, with a harmonic mean of 14.3."]}, "run_times": {"this_property": ["r²SCAN single point with band energies, 2 runs (9 atoms, 432 k-points): 22 s (bands at 64 k-points) and 37 s (bands at 140 k-points) on 4 vCPUs (AMD EPYC).", "r²SCAN single point with band energies (9 atoms, 432 k-points, bands at 320 k-points): 22 s on 16 vCPUs (AMD EPYC).", "BoltzTraP2, band interpolation and Boltzmann transport, 2 runs (9 atoms, 10 bands): 4 s (140 irreducible k-points) and 5 s (64 irreducible k-points) on 4 vCPUs (AMD EPYC).", "Together these used 10 vCPU-minutes."]}}